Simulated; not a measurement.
{"material": "amorphous Ta₀.₈Ca₀.₂O₂.₂ on GaN", "family": "amorphous insulators on GaN and silicon carbide", "design": {"channel": "GaN", "host": "Ta", "guest": "Ca", "share": 0.2, "nitrogen": 0}, "what": "one cell of amorphous Ta₀.₈Ca₀.₂O₂.₂", "formula": "Ca6Ta24O66", "method": "Quenched from the melt with the learned potential PET-MAD, which also gave the vibrations, and relaxed with its cell in r²SCAN (our DFT code). The gap with vibrations is from one snapshot, so its difference from the gap at rest is noisy. A gap is at Γ. It passes over one filled level for every 20 anions, and up to as many empty ones that are spread over fewer than ten atoms. The optical permittivity is from r²SCAN in VASP.", "check_against_measurements": {"summary": "Barriers for holes were compared with 18 photoemission values from three groups, mostly of simple oxides on GaN. A change of insulator within one group's values was 0.63 eV off, against 1.03 eV for predicting no change, but among the metal oxides alone it was hardly better than predicting no change. Barriers for electrons failed the same check (1.6 eV off, no better than no change), and oxynitrides, the interface's own dipole and the other properties are unchecked.", "properties": {"barrier for holes": {"bar": "missed, with an error in a change of 0.63 eV, where 0.5 was allowed and predicting no change gives 1.03", "least_change_taken_as_resolved": "0.65 eV"}}, "failed": {"barrier for electrons": "an error in a change of 1.63 eV, against a bar of 0.50 and 1.60 for predicting no change"}}, "known_limit": "Against 12 measured cases on GaN and SiC, ten of this method's conduction edges were within about 0.8 eV, as often high as low. MgO's was about 3 eV too low, and that of an oxide of Al and Ti 1.5 eV too high. So a change in the barrier for electrons between insulators was no better than predicting none.", "caveats": ["By our own rule, a cell is partly crystallised if its cations' strongest Bragg peak is over half a perfect crystal's. Glassy ones have 0.15 to 0.4 of it, and some lie between.", "The hybrid's gaps of these glasses can miss those of real films by about 2 eV either way. Silica's is 9.9 eV against a measured 8.9 (Afanas'ev and Stesmans, 2000), and MgO's barriers on GaN are 2.3 eV for holes and 0.1 for electrons, against a measured 1.2 and 2.8 (Supardan and colleagues, 2019)."], "quench_ps": 14.1, "partly_crystallised": false, "density_g_cm3": 6.389, "optical_permittivity_zz": 3.756, "gap_ev": {"r2scan": 4.153, "hse06": 5.232, "dielectric_dependent_pbe0": 6.154, "dielectric_dependent_pbe0_with_vibrations": 5.723}, "cations": {"Ca": {"anions_around": 6.333, "median_bond_angstrom": 2.419}, "Ta": {"anions_around": 5.458, "median_bond_angstrom": 1.952}}, "largest_force_left_ev_angstrom": 0.055, "structure_from_learned_potential": {"lattice_angstrom": [[11.436, 0.0, 0.0], [0.0, 11.436, 0.0], [0.0, 0.0, 11.436]], "sites_fractional": [["Ta", 0.0917, 0.1525, 0.8323], ["Ta", 0.7641, 0.2326, 0.6549], ["O", 0.4024, 0.7002, 0.5544], ["Ca", 0.1506, 0.8596, 0.6903], ["O", 0.0743, 0.0492, 0.7009], ["O", 0.3419, 0.988, 0.8428], ["O", 0.6889, 0.0836, 0.2624], ["Ta", 0.9732, 0.035, 0.5468], ["O", 0.1565, 0.8312, 0.1525], ["O", 0.2776, 0.9523, 0.2965], ["O", 0.6236, 0.9176, 0.718], ["O", 0.1025, 0.2502, 0.3482], ["Ta", 0.6918, 0.9852, 0.8396], ["O", 0.7426, 0.4529, 0.1215], ["O", 0.6369, 0.4552, 0.8833], ["O", 0.1017, 0.9978, 0.4504], ["O", 0.4469, 0.3016, 0.8194], ["O", 0.9074, 0.1825, 0.5827], ["O", 0.277, 0.1402, 0.449], ["O", 0.964, 0.7953, 0.02], ["Ca", 0.9597, 0.353, 0.083], ["O", 0.9743, 0.7101, 0.3621], ["Ta", 0.466, 0.637, 0.699], ["O", 0.565, 0.0863, 0.8952], ["Ta", 0.0477, 0.9247, 0.0778], ["O", 0.1404, 0.452, 0.8703], ["Ta", 0.7472, 0.5152, 0.9675], ["O", 0.084, 0.4621, 0.193], ["O", 0.3192, 0.3872, 0.0139], ["O", 0.2503, 0.495, 0.4443], ["Ca", 0.2471, 0.5497, 0.1015], ["Ta", 0.3516, 0.8308, 0.193], ["Ta", 0.9977, 0.6079, 0.5255], ["Ta", 0.631, 0.4534, 0.2574], ["O", 0.8867, 0.2243, 0.2035], ["O", 0.6596, 0.9199, 0.0055], ["O", 0.2948, 0.3593, 0.6782], ["Ta", 0.9943, 0.4062, 0.7821], ["O", 0.3049, 0.9263, 0.5836], ["O", 0.8864, 0.0406, 0.3979], ["O", 0.5107, 0.0263, 0.4419], ["Ta", 0.2968, 0.3993, 0.8411], ["Ta", 0.1854, 0.0947, 0.3127], ["Ta", 0.458, 0.3287, 0.6333], ["O", 0.6949, 0.169, 0.5118], ["O", 0.5135, 0.4012, 0.1512], ["O", 0.5033, 0.5322, 0.3439], ["Ta", 0.3794, 0.5907, 0.4306], ["O", 0.4582, 0.4911, 0.5835], ["O", 0.4291, 0.7623, 0.806], ["O", 0.5002, 0.8576, 0.2273], ["O", 0.7876, 0.7722, 0.1891], ["O", 0.3827, 0.5358, 0.8115], ["Ta", 0.8565, 0.0768, 0.2435], ["Ta", 0.1428, 0.4053, 0.3335], ["O", 0.0893, 0.0255, 0.9541], ["O", 0.7288, 0.8231, 0.4276], ["O", 0.1888, 0.8021, 0.8774], ["O", 0.2426, 0.2098, 0.8629], ["O", 0.9149, 0.9013, 0.6066], ["O", 0.2947, 0.4004, 0.2471], ["Ca", 0.5357, 0.0303, 0.1207], ["O", 0.8998, 0.4688, 0.9213], ["Ta", 0.59, 0.165, 0.3837], ["Ta", 0.4134, 0.1379, 0.8628], ["O", 0.1119, 0.7214, 0.5518], ["O", 0.3619, 0.9378, 0.0606], ["O", 0.4745, 0.256, 0.4868], ["O", 0.8409, 0.6442, 0.5273], ["O", 0.3486, 0.7182, 0.0569], ["O", 0.3131, 0.6956, 0.3141], ["O", 0.8736, 0.9753, 0.1058], ["O", 0.6192, 0.6507, 0.6953], ["O", 0.6616, 0.3233, 0.3404], ["O", 0.7673, 0.1214, 0.774], ["Ta", 0.7949, 0.8215, 0.0275], ["Ca", 0.1396, 0.8141, 0.3769], ["Ca", 0.744, 0.792, 0.6212], ["O", 0.8227, 0.8858, 0.8649], ["O", 0.0479, 0.0315, 0.2202], ["O", 0.2552, 0.1768, 0.1919], ["O", 0.0733, 0.2809, 0.7156], ["O", 0.8456, 0.363, 0.7143], ["O", 0.6189, 0.3165, 0.67], ["O", 0.0109, 0.5326, 0.6765], ["Ta", 0.3354, 0.8342, 0.9221], ["Ta", 0.383, 0.2915, 0.1483], ["O", 0.4814, 0.1919, 0.2512], ["Ta", 0.8075, 0.7157, 0.3468], ["O", 0.7317, 0.6797, 0.9675], ["Ta", 0.3811, 0.0556, 0.5401], ["O", 0.4195, 0.1418, 0.6782], ["O", 0.9882, 0.2506, 0.9136], ["O", 0.0242, 0.4768, 0.4293], ["O", 0.728, 0.5728, 0.3224], ["O", 0.4143, 0.178, 0.0256]]}, "structure_after_r2scan": {"lattice_angstrom": [[11.737, 0.264, -0.222], [0.264, 11.488, 0.226], [-0.222, 0.226, 10.885]], "sites_fractional": [["Ta", 0.0758, 0.1564, 0.7927], ["Ta", 0.7663, 0.2308, 0.6768], ["O", 0.362, 0.6761, 0.6072], ["Ca", 0.2148, 0.8431, 0.6574], ["O", 0.1062, 0.0258, 0.6904], ["O", 0.3325, 0.9703, 0.8379], ["O", 0.7161, 0.1104, 0.2605], ["Ta", 0.982, 0.0233, 0.5568], ["O", 0.1545, 0.8341, 0.1334], ["O", 0.273, 0.9379, 0.3029], ["O", 0.5935, 0.9857, 0.6738], ["O", 0.1143, 0.2357, 0.3867], ["Ta", 0.6637, 0.9984, 0.8305], ["O", 0.6823, 0.477, 0.0946], ["O", 0.6054, 0.5198, 0.8303], ["O", 0.1146, 0.9791, 0.4626], ["O", 0.4289, 0.2955, 0.8418], ["O", 0.9189, 0.1373, 0.6693], ["O", 0.3192, 0.1109, 0.4546], ["O", 0.9654, 0.8312, 0.9712], ["Ca", 0.0187, 0.349, 0.0574], ["O", 0.9636, 0.7008, 0.3469], ["Ta", 0.4923, 0.6219, 0.7267], ["O", 0.5336, 0.0647, 0.9063], ["Ta", 0.0472, 0.9415, 0.0655], ["O", 0.1196, 0.4394, 0.8705], ["Ta", 0.7289, 0.5228, 0.9416], ["O", 0.097, 0.4546, 0.2091], ["O", 0.2857, 0.3698, 0.0276], ["O", 0.2448, 0.4923, 0.4631], ["Ca", 0.2857, 0.5372, 0.139], ["Ta", 0.3593, 0.8247, 0.2131], ["Ta", 0.99, 0.6206, 0.5169], ["Ta", 0.5935, 0.4758, 0.2505], ["O", 0.9091, 0.2349, 0.1696], ["O", 0.6774, 0.9303, 0.0093], ["O", 0.2978, 0.3651, 0.6712], ["Ta", 0.983, 0.4106, 0.7686], ["O", 0.3784, 0.9074, 0.578], ["O", 0.9118, 0.0889, 0.406], ["O", 0.5561, 0.0341, 0.4299], ["Ta", 0.2828, 0.3996, 0.8409], ["Ta", 0.199, 0.0852, 0.3442], ["Ta", 0.46, 0.3175, 0.6524], ["O", 0.7249, 0.1865, 0.519], ["O", 0.468, 0.4197, 0.1547], ["O", 0.4802, 0.5374, 0.3601], ["Ta", 0.3642, 0.5877, 0.4645], ["O", 0.4729, 0.4839, 0.6062], ["O", 0.4648, 0.7465, 0.8414], ["O", 0.5027, 0.8465, 0.2585], ["O", 0.8124, 0.7547, 0.1608], ["O", 0.3565, 0.5347, 0.835], ["Ta", 0.8806, 0.0953, 0.2341], ["Ta", 0.1443, 0.3934, 0.3616], ["O", 0.0877, 0.0463, 0.943], ["O", 0.7377, 0.85, 0.3866], ["O", 0.2161, 0.7751, 0.8574], ["O", 0.2238, 0.2044, 0.8447], ["O", 0.9143, 0.8912, 0.587], ["O", 0.2943, 0.3688, 0.2857], ["Ca", 0.5422, 0.0162, 0.1335], ["O", 0.8752, 0.4567, 0.9131], ["Ta", 0.6145, 0.1802, 0.3788], ["Ta", 0.3793, 0.1227, 0.8712], ["O", 0.1112, 0.7168, 0.5375], ["O", 0.3715, 0.9241, 0.0679], ["O", 0.4982, 0.2481, 0.5021], ["O", 0.8279, 0.6582, 0.512], ["O", 0.3586, 0.7065, 0.0804], ["O", 0.3017, 0.6948, 0.3329], ["O", 0.8794, 0.9774, 0.1057], ["O", 0.5975, 0.6948, 0.6449], ["O", 0.6527, 0.3459, 0.3335], ["O", 0.7536, 0.1264, 0.821], ["Ta", 0.8084, 0.8256, 0.0037], ["Ca", 0.1187, 0.8116, 0.3471], ["Ca", 0.7315, 0.8234, 0.5997], ["O", 0.7708, 0.8706, 0.8178], ["O", 0.0519, 0.0287, 0.2245], ["O", 0.2451, 0.1694, 0.2038], ["O", 0.0684, 0.3, 0.6827], ["O", 0.8382, 0.3694, 0.6824], ["O", 0.6174, 0.2933, 0.7083], ["O", 0.9835, 0.5564, 0.6846], ["Ta", 0.346, 0.8143, 0.9304], ["Ta", 0.3655, 0.2763, 0.1616], ["O", 0.4959, 0.1937, 0.2476], ["Ta", 0.7948, 0.7158, 0.3348], ["O", 0.7536, 0.6777, 0.9474], ["Ta", 0.4472, 0.0393, 0.557], ["O", 0.4127, 0.1443, 0.6893], ["O", 0.9753, 0.2541, 0.8823], ["O", 0.0262, 0.4761, 0.4495], ["O", 0.686, 0.6016, 0.2994], ["O", 0.3904, 0.1582, 0.0389]]}, "run_times": ["r²SCAN and HSE06 on the channel's crystal in our DFT code (4 atoms): 11 s on 16 vCPUs (Intel Xeon).", "melt, quench and vibrations of the glass with PET-MAD, 6 runs (96 atoms): 1,748 to 2,634 s each on 4 vCPUs (AMD EPYC).", "r²SCAN relaxation of the glass in our DFT code, 6 runs (96 atoms): 156 to 643 s each on 16 vCPUs (AMD EPYC, Intel Xeon).", "levels of the glass in our DFT code, once with HSE06 and twice with dielectric-dependent PBE0, 6 runs (96 atoms): 288 to 598 s each on 16 vCPUs (Intel Xeon).", "melt and quench of the insulator on the channel with PET-MAD, 10 runs (289 atoms): 1,158 to 1,967 s each on 16 vCPUs (AMD EPYC, Intel Xeon).", "r²SCAN relaxation of the stack in our DFT code, 10 runs (379 atoms): 460 to 1,231 s each on 16 vCPUs (AMD EPYC, Intel Xeon)."]}